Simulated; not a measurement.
{"series": "Capture at the (+1/0) level of defects on a site of In in bixbyite In₂O₃", "what_changes": "the atom that is put in", "about": "These values are gathered from the members' own records, and the series may have further members that aren't given here. A pair of members is compared in the methods that have both. The methods disagree on it if two put it in opposite orders, each by more than any stated margin, and it's otherwise too close to tell if one is within that margin. Signs are counted likewise. A percentage is null where the mean size is within the margin. Agreement between methods doesn't show that they're right.", "quantities": [{"quantity": "the level above the valence band, in eV", "methods_and_checks": ["DFT, in supercells of 120 to 224 sites, with the screened hybrid HSE06, r²SCAN with 1/ε∞ of exact exchange (DD-r²SCAN), the middle-range hybrid HISS and plain r²SCAN. Each has its own band edges and its own curves, along the line between the two charges' minima. A small v is a vacancy. HSE06's levels passed their lab check, missing 55 measured ones, mostly in Si, Ge and GaN, by 0.13 eV on average (10% of the gap), while HISS's and r²SCAN's failed it. HSE06's differences within a host missed by 0.14 eV, nearly their own mean size, its only three in oxides were about 0.4 eV too shallow, and no gate oxide or silicon nitride was checked."], "members": [{"member": "v_In", "note": "It lies on site 2 of In's 2 kinds (6 O at a mean 2.19 Å in the crystal). Its own record has further notes. The search for starts, in HSE06 or r²SCAN, met a state well under its own lowest v_In(+1), at this charge or another, in which the host had rearranged further or another defect had formed. That state wasn't taken as a start.", "HSE06": 0.83, "DD-r²SCAN": 1.41, "HISS": 1.37}, {"member": "Li_In", "note": "It lies on site 2 of In's 2 kinds (6 O at a mean 2.19 Å in the crystal). Its own record has further notes. The search for starts, in HSE06 or r²SCAN, met a state well under its own lowest Li_In(+1), at this charge or another, in which the host had rearranged further or another defect had formed. That state wasn't taken as a start.", "HSE06": 0.59, "DD-r²SCAN": 1.16, "HISS": 1.13}, {"member": "Be_In", "note": "It lies on site 2 of In's 2 kinds (6 O at a mean 2.19 Å in the crystal). Its own record has further notes. The search for starts, in HSE06 or r²SCAN, met a state well under its own lowest Be_In(+1), at this charge or another, in which the host had rearranged further or another defect had formed. That state wasn't taken as a start. The search for starts, in HSE06 or r²SCAN, met a state well under its own lowest Be_In(0), at this charge or another, in which the host had rearranged further or another defect had formed. That state wasn't taken as a start.", "HSE06": 0.87, "DD-r²SCAN": 1.44, "HISS": 1.38}, {"member": "Na_In", "note": "It lies on site 2 of In's 2 kinds (6 O at a mean 2.19 Å in the crystal). Its own record has further notes. The search for starts, in HSE06 or r²SCAN, met a state well under its own lowest Na_In(+1), at this charge or another, in which the host had rearranged further or another defect had formed. That state wasn't taken as a start.", "HSE06": 0.44, "DD-r²SCAN": 0.98, "HISS": 0.94}, {"member": "Mg_In", "note": "It lies on site 2 of In's 2 kinds (6 O at a mean 2.19 Å in the crystal). Its own record has further notes. It's outside the gap in r²SCAN. The search for starts, in HSE06 or r²SCAN, met a state well under its own lowest Mg_In(+1), at this charge or another, in which the host had rearranged further or another defect had formed. That state wasn't taken as a start. The search for starts, in HSE06 or r²SCAN, met a state well under its own lowest Mg_In(0), at this charge or another, in which the host had rearranged further or another defect had formed. That state wasn't taken as a start.", "DD-r²SCAN": 0.9, "HISS": 0.84, "r²SCAN": -0.06}, {"member": "Ca_In", "note": "It lies on site 1 of In's 2 kinds (6 O at a mean 2.18 Å in the crystal). Its own record has further notes. The search for starts, in HSE06 or r²SCAN, met a state well under its own lowest Ca_In(+1), at this charge or another, in which the host had rearranged further or another defect had formed. That state wasn't taken as a start. The search for starts, in HSE06 or r²SCAN, met a state well under its own lowest Ca_In(0), at this charge or another, in which the host had rearranged further or another defect had formed. That state wasn't taken as a start.", "DD-r²SCAN": 0.86}, {"member": "Sc_In", "note": "It lies on site 2 of In's 2 kinds (6 O at a mean 2.19 Å in the crystal). Its own record has further notes.", "DD-r²SCAN": 0.68, "HISS": 0.62}, {"member": "V_In", "note": "It lies on site 2 of In's 2 kinds (6 O at a mean 2.19 Å in the crystal). Its own record has further notes. It's outside the gap in r²SCAN.", "HSE06": 2.31, "DD-r²SCAN": 2.51, "HISS": 2.37, "r²SCAN": 1.95}, {"member": "Fe_In", "note": "It lies on site 2 of In's 2 kinds (6 O at a mean 2.19 Å in the crystal).", "HSE06": 0.74, "DD-r²SCAN": 0.95, "r²SCAN": 0.68}, {"member": "Ni_In", "note": "It lies on site 1 of In's 2 kinds (6 O at a mean 2.18 Å in the crystal). Its own record has further notes.", "HSE06": 1.06, "DD-r²SCAN": 1.22, "HISS": 1.13, "r²SCAN": 0.95}, {"member": "Cu_In", "note": "It lies on site 1 of In's 2 kinds (6 O at a mean 2.18 Å in the crystal). Its own record has further notes.", "DD-r²SCAN": 0.84}, {"member": "Zn_In", "note": "It lies on site 2 of In's 2 kinds (6 O at a mean 2.19 Å in the crystal). Its own record has further notes. It's outside the gap in r²SCAN. The search for starts, in HSE06 or r²SCAN, met a state well under its own lowest Zn_In(+1), at this charge or another, in which the host had rearranged further or another defect had formed. That state wasn't taken as a start. The search for starts, in HSE06 or r²SCAN, met a state well under its own lowest Zn_In(0), at this charge or another, in which the host had rearranged further or another defect had formed. That state wasn't taken as a start.", "DD-r²SCAN": 1.06, "HISS": 1.02}, {"member": "Ga_In", "note": "It lies on site 1 of In's 2 kinds (6 O at a mean 2.18 Å in the crystal). Its own record has further notes.", "HSE06": 0.24, "DD-r²SCAN": 0.77, "HISS": 0.73}, {"member": "Y_In", "note": "It lies on site 2 of In's 2 kinds (6 O at a mean 2.19 Å in the crystal). Its own record has further notes.", "DD-r²SCAN": 0.62, "HISS": 0.56}, {"member": "Ru_In", "note": "It lies on site 1 of In's 2 kinds (6 O at a mean 2.18 Å in the crystal). Its own record has further notes. It's outside the gap in r²SCAN.", "HSE06": 2.47, "DD-r²SCAN": 2.94, "HISS": 2.78, "r²SCAN": 1.97}, {"member": "Rh_In", "note": "It lies on site 1 of In's 2 kinds (6 O at a mean 2.18 Å in the crystal).", "HSE06": 1.4, "DD-r²SCAN": 1.83, "HISS": 1.67, "r²SCAN": 0.96}, {"member": "Pd_In", "note": "It lies on site 1 of In's 2 kinds (6 O at a mean 2.18 Å in the crystal). It's outside the gap in r²SCAN.", "HSE06": 2.27, "DD-r²SCAN": 2.57, "HISS": 2.49, "r²SCAN": 1.76}, {"member": "Cd_In", "note": "It lies on site 2 of In's 2 kinds (6 O at a mean 2.19 Å in the crystal). Its own record has further notes. The search for starts, in HSE06 or r²SCAN, met a state well under its own lowest Cd_In(+1), at this charge or another, in which the host had rearranged further or another defect had formed. That state wasn't taken as a start.", "HSE06": 0.42, "HISS": 1.09, "r²SCAN": 0.01}, {"member": "Ir_In", "note": "It lies on site 1 of In's 2 kinds (6 O at a mean 2.18 Å in the crystal). Its own record has further notes.", "HSE06": 2.14, "DD-r²SCAN": 2.6, "HISS": 2.56, "r²SCAN": 1.56}, {"member": "Hg_In", "note": "It lies on site 2 of In's 2 kinds (6 O at a mean 2.19 Å in the crystal). Its own record has further notes.", "HSE06": 0.88, "DD-r²SCAN": 1.23, "HISS": 1.24}, {"member": "Bi_In", "note": "It lies on site 2 of In's 2 kinds (6 O at a mean 2.19 Å in the crystal).", "HSE06": 1.75, "DD-r²SCAN": 2.21, "HISS": 2.15, "r²SCAN": 1.12}]}, {"quantity": "the mean of the two charges' relaxation energies, in eV", "methods_and_checks": ["DFT, in supercells of 120 to 224 sites, with the screened hybrid HSE06, r²SCAN with 1/ε∞ of exact exchange (DD-r²SCAN), the middle-range hybrid HISS and plain r²SCAN. Each has its own band edges and its own curves, along the line between the two charges' minima. A small v is a vacancy. These missed their lab check: 20 in HSE06, mostly in GaN, were too large by 0.17 eV on average (53% of their mean), as an offset and not a factor, though changes within a host were good to 28%."], "members": [{"member": "v_In", "note": "It lies on site 2 of In's 2 kinds (6 O at a mean 2.19 Å in the crystal). Its own record has further notes.", "HSE06": 0.96, "DD-r²SCAN": 1.12, "HISS": 1.23}, {"member": "Li_In", "note": "It lies on site 2 of In's 2 kinds (6 O at a mean 2.19 Å in the crystal). Its own record has further notes.", "HSE06": 0.85, "DD-r²SCAN": 1.02, "HISS": 1.11}, {"member": "Be_In", "note": "It lies on site 2 of In's 2 kinds (6 O at a mean 2.19 Å in the crystal). Its own record has further notes. HSE06's and r²SCAN's rest on an extended curve.", "HSE06": 1.04, "DD-r²SCAN": 1.16, "HISS": 1.26, "r²SCAN": 0.61}, {"member": "Na_In", "note": "It lies on site 2 of In's 2 kinds (6 O at a mean 2.19 Å in the crystal). Its own record has further notes. HSE06's and r²SCAN's rest on an extended curve.", "HSE06": 1.01, "DD-r²SCAN": 1.01, "HISS": 1.1, "r²SCAN": 1.05}, {"member": "Mg_In", "note": "It lies on site 2 of In's 2 kinds (6 O at a mean 2.19 Å in the crystal). Its own record has further notes. HSE06's, DD-r²SCAN's and r²SCAN's rest on an extended curve.", "HSE06": 0.96, "DD-r²SCAN": 1.18}, {"member": "Ca_In", "note": "It lies on site 1 of In's 2 kinds (6 O at a mean 2.18 Å in the crystal). Its own record has further notes. HSE06's, DD-r²SCAN's and HISS's rest on an extended curve.", "HSE06": 1.04, "DD-r²SCAN": 1.16, "HISS": 1.31}, {"member": "Sc_In", "note": "It lies on site 2 of In's 2 kinds (6 O at a mean 2.19 Å in the crystal). Its own record has further notes. HSE06's, DD-r²SCAN's and HISS's rest on an extended curve.", "HSE06": 0.95, "DD-r²SCAN": 1.09, "HISS": 1.27}, {"member": "V_In", "note": "It lies on site 2 of In's 2 kinds (6 O at a mean 2.19 Å in the crystal). Its own record has further notes. HSE06's and r²SCAN's rest on an extended curve.", "HSE06": 1.12, "DD-r²SCAN": 1.19, "HISS": 1.27, "r²SCAN": 0.82}, {"member": "Fe_In", "note": "It lies on site 2 of In's 2 kinds (6 O at a mean 2.19 Å in the crystal). r²SCAN's rests on an extended curve.", "HSE06": 0.93, "DD-r²SCAN": 0.89, "HISS": 1.02, "r²SCAN": 0.87}, {"member": "Ni_In", "note": "It lies on site 1 of In's 2 kinds (6 O at a mean 2.18 Å in the crystal). Its own record has further notes.", "HSE06": 1.06, "DD-r²SCAN": 1.17, "HISS": 1.24, "r²SCAN": 0.87}, {"member": "Cu_In", "note": "It lies on site 1 of In's 2 kinds (6 O at a mean 2.18 Å in the crystal). Its own record has further notes. HSE06's and DD-r²SCAN's rest on an extended curve.", "HSE06": 0.86, "DD-r²SCAN": 1.05, "HISS": 1.12}, {"member": "Zn_In", "note": "It lies on site 2 of In's 2 kinds (6 O at a mean 2.19 Å in the crystal). Its own record has further notes.", "HSE06": 0.9, "DD-r²SCAN": 1.07, "HISS": 1.22}, {"member": "Ga_In", "note": "It lies on site 1 of In's 2 kinds (6 O at a mean 2.18 Å in the crystal). Its own record has further notes. HSE06's, DD-r²SCAN's and HISS's rest on an extended curve.", "HSE06": 1.02, "DD-r²SCAN": 1.15, "HISS": 1.33}, {"member": "Y_In", "note": "It lies on site 2 of In's 2 kinds (6 O at a mean 2.19 Å in the crystal). Its own record has further notes. HSE06's, DD-r²SCAN's and HISS's rest on an extended curve.", "HSE06": 1.07, "DD-r²SCAN": 1.19, "HISS": 1.27}, {"member": "Ru_In", "note": "It lies on site 1 of In's 2 kinds (6 O at a mean 2.18 Å in the crystal). Its own record has further notes. r²SCAN's rests on an extended curve.", "HSE06": 0.73, "DD-r²SCAN": 0.78, "HISS": 0.85}, {"member": "Rh_In", "note": "It lies on site 1 of In's 2 kinds (6 O at a mean 2.18 Å in the crystal).", "HSE06": 0.68, "HISS": 0.77, "r²SCAN": 0.58}, {"member": "Pd_In", "note": "It lies on site 1 of In's 2 kinds (6 O at a mean 2.18 Å in the crystal). HSE06's and r²SCAN's rest on an extended curve.", "HSE06": 1.2, "DD-r²SCAN": 1.27, "HISS": 1.38, "r²SCAN": 1.0}, {"member": "Cd_In", "note": "It lies on site 2 of In's 2 kinds (6 O at a mean 2.19 Å in the crystal). Its own record has further notes. r²SCAN's rests on an extended curve.", "HSE06": 0.64, "DD-r²SCAN": 0.9}, {"member": "Ir_In", "note": "It lies on site 1 of In's 2 kinds (6 O at a mean 2.18 Å in the crystal). Its own record has further notes.", "HSE06": 0.7, "DD-r²SCAN": 0.75, "HISS": 0.81, "r²SCAN": 0.6}, {"member": "Hg_In", "note": "It lies on site 2 of In's 2 kinds (6 O at a mean 2.19 Å in the crystal). Its own record has further notes.", "HSE06": 0.93, "DD-r²SCAN": 0.99, "HISS": 1.12, "r²SCAN": 0.67}, {"member": "Bi_In", "note": "It lies on site 2 of In's 2 kinds (6 O at a mean 2.19 Å in the crystal).", "HSE06": 0.75, "DD-r²SCAN": 0.81, "HISS": 0.91, "r²SCAN": 0.61}]}, {"quantity": "the classical barrier to capturing an electron, in eV, where the level is in the gap and the curves give one under 2.5", "methods_and_checks": ["DFT, in supercells of 120 to 224 sites, with the screened hybrid HSE06, r²SCAN with 1/ε∞ of exact exchange (DD-r²SCAN), the middle-range hybrid HISS and plain r²SCAN. Each has its own band edges and its own curves, along the line between the two charges' minima. A small v is a vacancy. These missed their lab check: half of 16 in HSE06 were 0.12 to 2.3 eV where the measured activation energy is under 0.09, so a high one doesn't show that the real capture is slow."], "members": [{"member": "v_In", "note": "It lies on site 2 of In's 2 kinds (6 O at a mean 2.19 Å in the crystal). Its own record has further notes."}, {"member": "Li_In", "note": "It lies on site 2 of In's 2 kinds (6 O at a mean 2.19 Å in the crystal). Its own record has further notes."}, {"member": "Be_In", "note": "It lies on site 2 of In's 2 kinds (6 O at a mean 2.19 Å in the crystal). Its own record has further notes. HSE06's and DD-r²SCAN's rest on an extended curve.", "HSE06": 0.07}, {"member": "Na_In", "note": "It lies on site 2 of In's 2 kinds (6 O at a mean 2.19 Å in the crystal). Its own record has further notes.", "r²SCAN": 0.0}, {"member": "Mg_In", "note": "It lies on site 2 of In's 2 kinds (6 O at a mean 2.19 Å in the crystal). Its own record has further notes. HSE06's rests on an extended curve."}, {"member": "Ca_In", "note": "It lies on site 1 of In's 2 kinds (6 O at a mean 2.18 Å in the crystal). Its own record has further notes. HSE06's, DD-r²SCAN's and HISS's rest on an extended curve."}, {"member": "Sc_In", "note": "It lies on site 2 of In's 2 kinds (6 O at a mean 2.19 Å in the crystal). Its own record has further notes."}, {"member": "V_In", "note": "It lies on site 2 of In's 2 kinds (6 O at a mean 2.19 Å in the crystal). Its own record has further notes.", "DD-r²SCAN": 0.01, "HISS": 0.01}, {"member": "Fe_In", "note": "It lies on site 2 of In's 2 kinds (6 O at a mean 2.19 Å in the crystal).", "r²SCAN": 0.0}, {"member": "Ni_In", "note": "It lies on site 1 of In's 2 kinds (6 O at a mean 2.18 Å in the crystal). Its own record has further notes. HSE06's, DD-r²SCAN's and HISS's rest on an extended curve.", "HSE06": 0.07, "r²SCAN": 0.01}, {"member": "Cu_In", "note": "It lies on site 1 of In's 2 kinds (6 O at a mean 2.18 Å in the crystal). Its own record has further notes. DD-r²SCAN's and HISS's rest on an extended curve."}, {"member": "Zn_In", "note": "It lies on site 2 of In's 2 kinds (6 O at a mean 2.19 Å in the crystal). Its own record has further notes. HSE06's, DD-r²SCAN's and HISS's rest on an extended curve."}, {"member": "Ga_In", "note": "It lies on site 1 of In's 2 kinds (6 O at a mean 2.18 Å in the crystal). Its own record has further notes."}, {"member": "Y_In", "note": "It lies on site 2 of In's 2 kinds (6 O at a mean 2.19 Å in the crystal). Its own record has further notes."}, {"member": "Ru_In", "note": "It lies on site 1 of In's 2 kinds (6 O at a mean 2.18 Å in the crystal). Its own record has further notes.", "DD-r²SCAN": 0.01, "HISS": 0.0}, {"member": "Rh_In", "note": "It lies on site 1 of In's 2 kinds (6 O at a mean 2.18 Å in the crystal).", "r²SCAN": 0.0}, {"member": "Pd_In", "note": "It lies on site 1 of In's 2 kinds (6 O at a mean 2.18 Å in the crystal). HISS's rests on an extended curve.", "DD-r²SCAN": 0.02, "HISS": 0.02}, {"member": "Cd_In", "note": "It lies on site 2 of In's 2 kinds (6 O at a mean 2.19 Å in the crystal). Its own record has further notes. HSE06's, HISS's and r²SCAN's rest on an extended curve."}, {"member": "Ir_In", "note": "It lies on site 1 of In's 2 kinds (6 O at a mean 2.18 Å in the crystal). Its own record has further notes.", "HSE06": 0.02, "DD-r²SCAN": 0.01, "HISS": 0.01}, {"member": "Hg_In", "note": "It lies on site 2 of In's 2 kinds (6 O at a mean 2.19 Å in the crystal). Its own record has further notes. DD-r²SCAN's rests on an extended curve.", "r²SCAN": 0.06}, {"member": "Bi_In", "note": "It lies on site 2 of In's 2 kinds (6 O at a mean 2.19 Å in the crystal). HSE06's and DD-r²SCAN's rest on an extended curve.", "HSE06": 0.01, "DD-r²SCAN": 0.09, "HISS": 0.07, "r²SCAN": 0.0}]}, {"quantity": "the classical barrier to capturing a hole, in eV, where the level is in the gap and the curves give one under 2.5", "methods_and_checks": ["DFT, in supercells of 120 to 224 sites, with the screened hybrid HSE06, r²SCAN with 1/ε∞ of exact exchange (DD-r²SCAN), the middle-range hybrid HISS and plain r²SCAN. Each has its own band edges and its own curves, along the line between the two charges' minima. A small v is a vacancy. These missed their lab check: half of 16 in HSE06 were 0.12 to 2.3 eV where the measured activation energy is under 0.09, so a high one doesn't show that the real capture is slow."], "members": [{"member": "v_In", "note": "It lies on site 2 of In's 2 kinds (6 O at a mean 2.19 Å in the crystal). Its own record has further notes. HSE06's, DD-r²SCAN's and HISS's rest on an extended curve.", "HSE06": 0.0, "DD-r²SCAN": 0.05, "HISS": 0.01, "r²SCAN": 0.01}, {"member": "Li_In", "note": "It lies on site 2 of In's 2 kinds (6 O at a mean 2.19 Å in the crystal). Its own record has further notes. HSE06's, DD-r²SCAN's and HISS's rest on an extended curve.", "HSE06": 0.04, "DD-r²SCAN": 0.0, "HISS": 0.01}, {"member": "Be_In", "note": "It lies on site 2 of In's 2 kinds (6 O at a mean 2.19 Å in the crystal). Its own record has further notes. HSE06's, DD-r²SCAN's, HISS's and r²SCAN's rest on an extended curve.", "HSE06": 0.0, "DD-r²SCAN": 0.03, "HISS": 0.01, "r²SCAN": 0.05}, {"member": "Na_In", "note": "It lies on site 2 of In's 2 kinds (6 O at a mean 2.19 Å in the crystal). Its own record has further notes. HSE06's, DD-r²SCAN's, HISS's and r²SCAN's rest on an extended curve.", "HSE06": 0.06, "DD-r²SCAN": 0.0, "HISS": 0.01, "r²SCAN": 0.08}, {"member": "Mg_In", "note": "It lies on site 2 of In's 2 kinds (6 O at a mean 2.19 Å in the crystal). Its own record has further notes. HSE06's and DD-r²SCAN's rest on an extended curve.", "HSE06": 0.06, "DD-r²SCAN": 0.0}, {"member": "Ca_In", "note": "It lies on site 1 of In's 2 kinds (6 O at a mean 2.18 Å in the crystal). Its own record has further notes. HSE06's, DD-r²SCAN's and HISS's rest on an extended curve.", "HSE06": 0.09, "DD-r²SCAN": 0.0, "HISS": 0.04}, {"member": "Sc_In", "note": "It lies on site 2 of In's 2 kinds (6 O at a mean 2.19 Å in the crystal). Its own record has further notes. HSE06's, DD-r²SCAN's and HISS's rest on an extended curve.", "DD-r²SCAN": 0.02, "HISS": 0.07}, {"member": "V_In", "note": "It lies on site 2 of In's 2 kinds (6 O at a mean 2.19 Å in the crystal). Its own record has further notes. HSE06's, DD-r²SCAN's and HISS's rest on an extended curve."}, {"member": "Fe_In", "note": "It lies on site 2 of In's 2 kinds (6 O at a mean 2.19 Å in the crystal). DD-r²SCAN's and r²SCAN's rest on an extended curve.", "HSE06": 0.0, "DD-r²SCAN": 0.02, "HISS": 0.0, "r²SCAN": 0.0}, {"member": "Ni_In", "note": "It lies on site 1 of In's 2 kinds (6 O at a mean 2.18 Å in the crystal). Its own record has further notes.", "HSE06": 0.0, "DD-r²SCAN": 0.0, "HISS": 0.0, "r²SCAN": 0.0}, {"member": "Cu_In", "note": "It lies on site 1 of In's 2 kinds (6 O at a mean 2.18 Å in the crystal). Its own record has further notes. HSE06's, DD-r²SCAN's and HISS's rest on an extended curve.", "HSE06": 0.07, "DD-r²SCAN": 0.0, "HISS": 0.02}, {"member": "Zn_In", "note": "It lies on site 2 of In's 2 kinds (6 O at a mean 2.19 Å in the crystal). Its own record has further notes. HISS's rests on an extended curve. In DD-r²SCAN the carrier moves to other atoms on the way to the valence band, and the curves follow it.", "HSE06": 0.01, "DD-r²SCAN": 0.03, "HISS": 0.01}, {"member": "Ga_In", "note": "It lies on site 1 of In's 2 kinds (6 O at a mean 2.18 Å in the crystal). Its own record has further notes. HSE06's, DD-r²SCAN's and HISS's rest on an extended curve.", "DD-r²SCAN": 0.01, "HISS": 0.05}, {"member": "Y_In", "note": "It lies on site 2 of In's 2 kinds (6 O at a mean 2.19 Å in the crystal). Its own record has further notes. HSE06's, DD-r²SCAN's and HISS's rest on an extended curve.", "DD-r²SCAN": 0.05, "HISS": 0.08}, {"member": "Ru_In", "note": "It lies on site 1 of In's 2 kinds (6 O at a mean 2.18 Å in the crystal). Its own record has further notes. HSE06's, DD-r²SCAN's and HISS's rest on an extended curve."}, {"member": "Rh_In", "note": "It lies on site 1 of In's 2 kinds (6 O at a mean 2.18 Å in the crystal)."}, {"member": "Pd_In", "note": "It lies on site 1 of In's 2 kinds (6 O at a mean 2.18 Å in the crystal)."}, {"member": "Cd_In", "note": "It lies on site 2 of In's 2 kinds (6 O at a mean 2.19 Å in the crystal). Its own record has further notes. HISS's and r²SCAN's rest on an extended curve. In DD-r²SCAN the carrier moves to other atoms on the way to the valence band, and the curves follow it.", "HSE06": 0.01, "DD-r²SCAN": 0.03, "HISS": 0.01, "r²SCAN": 0.08}, {"member": "Ir_In", "note": "It lies on site 1 of In's 2 kinds (6 O at a mean 2.18 Å in the crystal). Its own record has further notes. HSE06's, DD-r²SCAN's, HISS's and r²SCAN's rest on an extended curve."}, {"member": "Hg_In", "note": "It lies on site 2 of In's 2 kinds (6 O at a mean 2.19 Å in the crystal). Its own record has further notes.", "HSE06": 0.0, "DD-r²SCAN": 0.05, "HISS": 0.02, "r²SCAN": 0.02}, {"member": "Bi_In", "note": "It lies on site 2 of In's 2 kinds (6 O at a mean 2.19 Å in the crystal).", "DD-r²SCAN": 0.71, "HISS": 0.52}]}]}